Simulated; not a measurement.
{"formula": "BaCa(BO3)F", "space_group": "Cm", "property": "dielectric response", "method": {"name": "r²SCAN perturbation theory, at 0 K", "program": "dft", "known_error": "In our tests against measurements, in r²SCAN, electronic permittivities of main-group and closed-shell compounds were typically 4% too high (65 crystals), and static ones under 20 were 4% off (85, mostly measured at room temperature)."}, "notes": ["The indices and the reflectance, at normal incidence, hold well below the gap and above the vibrations, and the polarisability is by Clausius and Mossotti's relation. A single permittivity is a mean over directions, and the single index and the reflectance follow from the mean electronic permittivity. The principal indices are listed lowest first, and the birefringence is their spread.", "Tensors have x along a and y in the plane of a and b, and a Born tensor is that of the atom at its site's listed position, with a row for each direction of the field. An element's sites are numbered in the structure's order.", "The listed frequencies are harmonic, at Γ and transverse, with each degenerate set given once. Stability away from Γ wasn't calculated.", "The static permittivity is for a cell that keeps its shape, so it leaves out any part from a piezoelectric strain.", "The remaining notes are on the crystal's structure and ground state.", "The gap in r²SCAN is typically 20 to 30% too narrow, by our tests."], "structure": {"cell": {"a": 8.764, "b": 15.894, "c": 4.416, "beta": 90.69}, "sites": [["Ba", "2a", 0, 0, 0], ["Ba", "4b", 0.0787, 0.3494, 0.9376], ["Ca", "2a", 0.3355, 0, 0.4914], ["Ca", "4b", 0.4087, 0.3056, 0.4378], ["B", "2a", 0.7095, 0, 0.4639], ["B", "4b", 0.2193, 0.1629, 0.4528], ["O", "2a", 0.5913, 0, 0.6677], ["O", "4b", 0.1203, 0.0951, 0.4674], ["O", "4b", 0.1611, 0.244, 0.4467], ["O", "4b", 0.2697, 0.4252, 0.3629], ["O", "4b", 0.3756, 0.1508, 0.4449], ["F", "2a", 0.3105, 0, 0.9903], ["F", "4b", 0.4001, 0.3069, 0.9363]], "relaxed_in": "r²SCAN", "starting_structure": "a calculated one from the Materials Project"}, "values": {"static_permittivity": 13.1, "electronic_permittivity": 2.81, "ionic_permittivity": 10.2, "refractive_index": 1.68, "principal_refractive_indices": [1.645, 1.686, 1.694], "birefringence": 0.049, "reflectance_below_the_gap": 0.064, "electronic_polarisability_Å3_per_formula_unit": 9.2, "static_permittivity_tensor": [[11.5, 0, -2.1], [0, 14.8, 0], [-2.1, 0, 12.9]], "electronic_permittivity_tensor": [[2.84, 0, -0.02], [0, 2.87, 0], [-0.02, 0, 2.71]], "born_charges_e": [{"site": "Ba1", "mean": 2.65, "tensor": [[2.7, 0, -0.12], [0, 2.41, 0], [-0.15, 0, 2.85]]}, {"site": "Ba2", "mean": 2.66, "tensor": [[2.44, 0.09, 0.1], [0.1, 2.58, -0.09], [0.12, -0.12, 2.96]]}, {"site": "Ca1", "mean": 2.33, "tensor": [[2.32, 0, 0.16], [0, 2.46, 0], [0.11, 0, 2.2]]}, {"site": "Ca2", "mean": 2.36, "tensor": [[2.49, 0, 0.05], [-0.03, 2.42, -0.07], [0.04, -0.04, 2.16]]}, {"site": "B1", "mean": 1.89, "tensor": [[1.68, 0, -1.22], [0, 2.66, 0], [-1.26, 0, 1.32]]}, {"site": "B2", "mean": 1.94, "tensor": [[2.81, 0.02, -0.07], [0.03, 2.81, -0.08], [-0.05, -0.05, 0.21]]}, {"site": "O1", "mean": -1.89, "tensor": [[-2.04, 0, 0.55], [0, -1.89, 0], [0.61, 0, -1.75]]}, {"site": "O2", "mean": -1.86, "tensor": [[-2.07, -0.39, -0.05], [-0.42, -2.32, -0.01], [-0.03, 0.01, -1.2]]}, {"site": "O3", "mean": -1.88, "tensor": [[-1.95, 0.25, 0.01], [0.26, -2.49, 0.02], [0, 0.01, -1.2]]}, {"site": "O4", "mean": -1.9, "tensor": [[-1.7, 0.3, 0.24], [0.31, -2.44, -0.26], [0.23, -0.27, -1.57]]}, {"site": "O5", "mean": -1.87, "tensor": [[-2.57, 0.06, 0], [0.09, -1.77, 0.06], [0.01, 0.02, -1.25]]}, {"site": "F1", "mean": -1.28, "tensor": [[-1.29, 0, 0.02], [0, -0.93, 0], [0.07, 0, -1.63]]}, {"site": "F2", "mean": -1.3, "tensor": [[-1.13, 0.14, 0.01], [0.15, -1.15, -0.01], [0, -0.03, -1.61]]}], "infrared_active_frequencies_cm-1": [44, 64, 70, 74, 86, 98, 100, 105, 113, 118, 119, 124, 130, 138, 144, 150, 151, 154, 162, 174, 180, 182, 189, 191, 202, 208, 209, 242, 254, 262, 269, 271, 285, 289, 293, 295, 297, 317, 343, 434, 454, 455, 585, 595, 603, 611, 613, 633, 741, 741, 765, 900, 908, 944, 1222, 1225, 1255, 1260, 1280, 1293], "permittivity_that_each_adds": [0.54, 0.33, 0.37, 0.62, 1.08, 0.41, 0.72, 1.46, 0.28, 0.11, 0.25, 0.87, 0.08, 0.0, 0.29, 0.1, 0.09, 0.0, 0.0, 0.08, 0.01, 0.0, 0.01, 0.32, 0.02, 0.15, 0.0, 0.05, 0.01, 0.09, 0.01, 0.4, 0.1, 0.24, 0.06, 0.28, 0.0, 0.13, 0.15, 0.06, 0.0, 0.12, 0.0, 0.0, 0.01, 0.0, 0.01, 0.0, 0.0, 0.02, 0.01, 0.0, 0.0, 0.0, 0.12, 0.1, 0.02, 0.02, 0.02, 0.0], "other_optical_frequencies_cm-1": [], "highest_polar_longitudinal_frequency_cm-1": 1324}, "ground_state": {"method": "r²SCAN", "program": "dft", "energy_above_hull_meV_per_atom": 7, "magnetic_order": "none"}, "notes_on_the_results": {"notes": ["Of the 10.2 that the ions add to the mean permittivity, 1.46 comes from the vibration at 105 cm⁻¹ (kinetic energy 53% Ba, 21% O and 12% Ca), 1.08 from that at 86 cm⁻¹ (65% Ba and 24% F) and 0.87 from that at 124 cm⁻¹ (32% Ba, 28% O, 24% F and 11% Ca). The lowest vibration that adds 0.1 or more is at 44 cm⁻¹ (79% Ba and 18% F), and adds 0.54. The polar vibrations' mean frequency, weighted by what each adds and taken over inverse squares, is 96 cm⁻¹.", "The lowest optical vibration's kinetic energy is 79% Ba and 18% F, and the highest one's 72% B and 27% O.", "The remaining notes are on the crystal's structure and ground state.", "The crystal's relaxation began in space group P1 with 21 atoms in the primitive cell, and ended within 0.03 Å of the higher symmetry of space group Cm."]}, "run_times": {"this_property": ["r²SCAN DFPT Γ-point phonons, permittivity and Born charges with their ground state (21 atoms, 36 k-points, further k-points of its own for the field's response): 2.4 min on 16 vCPUs (Intel Xeon)."]}}